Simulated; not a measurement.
{"formula": "SrLaAsSe", "space_group": "R3m", "property": "relaxed structure and formation energy", "method": {"name": "r²SCAN+rVV10", "program": "dft"}, "notes": ["A learned potential took the relaxation's first steps, and DFT finished it. No distortion of lower symmetry was looked for, except any that an order of spins or orbitals brings, so the crystal may be unstable against one.", "The hull is built from a list of measured and predicted phases of these elements, in the same method. Most of those were relaxed by a learned potential and then loosely by DFT, which in a few left the potential's cell as it was.", "Our list of phases has no other structure of this formula, so none was compared.", "The gap in r²SCAN+rVV10 is typically 20 to 30% too narrow, by our tests."], "values": {"formation_energy_eV_per_atom": -2.046, "energy_above_hull_meV_per_atom": 65, "cohesive_energy_eV_per_atom": 5.03, "band_gap_eV": 1.11, "gap_is_direct": false, "least_direct_gap_eV": 1.37, "density_g_per_cm3": 5.23, "volume_Å3_per_atom": 30.19, "magnetic_order": "none", "dimensions_of_bonding": 3, "is_polar": true, "nearest_neighbours_Å": {"La–As": 3.0, "La–Se": 3.14, "Sr–As": 3.15}, "neighbours": {"Sr": "3 As at 3.15 Å and 3 Se at 3.17 Å [SrAs₃Se₃ octahedron]", "La": "3 As at 3.00 Å and 3 Se at 3.14 Å [LaAs₃Se₃ octahedron, angles 88 to 94°]", "As": "3 La at 3.00 Å and 3 Sr at 3.15 Å", "Se": "3 La at 3.14 Å and 3 Sr at 3.17 Å"}, "lowest_mixture_of_other_formulas": [{"formula": "LaAs", "space_group": "Fm-3m", "share_of_atoms": 0.5, "formation_energy_eV_per_atom": -1.834, "structure_is_from": "the Materials Project"}, {"formula": "SrSe", "space_group": "Fm-3m", "share_of_atoms": 0.5, "formation_energy_eV_per_atom": -2.388, "structure_is_from": "the Materials Project"}], "energy_above_that_mixture_meV_per_atom": 65}, "structure": {"cell": {"a": 4.402, "c": 21.583}, "sites": [["Sr", "3a", 0, 0, 0], ["La", "3a", 0, 0, 0.4933], ["As", "3a", 0, 0, 0.753], ["Se", "3a", 0, 0, 0.2456]], "relaxed_in": "r²SCAN+rVV10", "before_relaxation": {"source": "a calculated one from the Alexandria database", "space_group": "R3m", "cell": {"a": 4.425, "c": 21.719}, "sites": [["Sr", "3a", 0, 0, 0], ["La", "3a", 0, 0, 0.4933], ["As", "3a", 0, 0, 0.7531], ["Se", "3a", 0, 0, 0.2447]]}}, "notes_on_the_results": {"notes": ["Through its 3 As and 3 Se, Sr shares edges with 6 Sr and 6 La, and corners with 6 La. Through its 3 As and 3 Se, La shares edges with 6 Sr and 6 La, and corners with 6 Sr.", "The formation energy is relative to fcc Sr (ferromagnetic in r²SCAN+rVV10, unlike the real metal; the moments lower that metal by about 8 meV per Sr atom), double hcp La, grey As and trigonal Se.", "No moments survive from a start with parallel spins.", "The band gap is indirect, from Γ to the zone-boundary point k = (0, 0.5, 1). The least direct gap lies at the zone-boundary point k = (0, 0.5, 1). Here k is in the reciprocal axes of the conventional cell."], "on_the_method": {"known_error": "On compounds with a large volume per atom in our tests, it missed measured formation enthalpies by 0.06 eV per atom and volumes by 1.7% on average. Its competing phases and elements may have used any of our builds. Put on one zero, their energies agreed within 0.13 meV per atom in nine of ten, but about one magnetic run in fifty ended in another state."}}, "run_times": {"relaxation_and_ground_state": ["The learned potential PET-MAD, first guess at the structure, which DFT may not use (4 atoms): 9 s on 4 vCPUs (Intel Xeon).", "r²SCAN+rVV10 single point, 2 runs (4 atoms): 8 s (108 k-points, spin-polarised) and 10 s (338 k-points) on 4 vCPUs (AMD EPYC).", "r²SCAN+rVV10 relaxation (4 atoms, 108 k-points, 5 steps): 11 s on 4 vCPUs (AMD EPYC).", "r²SCAN+rVV10 single point with band energies, 2 runs (4 atoms, 108 k-points): 6 s (bands at 8 k-points) and 10 s (bands at 69 k-points) on 4 vCPUs (AMD EPYC).", "Together these used 3.6 vCPU-minutes."]}}